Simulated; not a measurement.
{"formula": "HfTi2Ni4Sb4", "space_group": "I-42m", "property": "surface energy and band edges", "of": {"face": "(0 0 1)", "terminations": ["HfSb2, with 2 Ni at 1.55 Å beneath it as cut", "2 Ni, with Sb at 1.23 Å beneath it as cut"]}, "method": {"name": "r²SCAN on a slab, with HSE06 for the band edges that are marked so", "program": "dft", "known_error": "In our tests on ten faces, ionisation energies were on average 0.4 eV off in HSE06 and 0.8 in r²SCAN, and up to 1.1 and 1.7 too low (MgO), and seven faces' affinities 0.3 and 0.4 eV off on average, and up to 0.9 and 1.2; the surface energy is untested."}, "notes": ["The slab has no spin, so any moment that Ni would take up at the face is left out.", "The band edges given are the crystal's own.", "The surface stress is rough: in our test on one face of a metal, it went from 0.8 to 1.9 N/m with the mesh and the thickness.", "The cut breaks 11.3 Ni–Sb (2.61 Å), 5.7 Hf–Ni (2.55 Å), 5.7 Ti–Sb (2.93 Å) and 2.8 Hf–Sb (3.08 Å) bonds per nm², for the two new faces together.", "The slab's two sides differ, so its energy and stress are their means, and any pair of numbers is in the order of the terminations.", "The slab is bare and stoichiometric. A learned potential (PET-OMat) chose its cut and starting positions, from which r²SCAN relaxed it, with its middle held. A reconstruction may have been missed.", "The values leave out spin–orbit coupling."], "caution": "Some of these results are doubtful; see the notes after them.", "structure": {"cell": {"a": 5.94, "c": 11.722}, "sites": [["Hf", "2a", 0, 0, 0], ["Ti", "4d", 0, 0.5, 0.25], ["Ni", "8i", 0.2403, 0.2403, 0.1323], ["Sb", "4c", 0, 0.5, 0], ["Sb", "4e", 0, 0, 0.263]], "relaxed_in": "r²SCAN", "starting_structure": "a calculated one from the Open Quantum Materials Database", "slab": {"atoms": 33, "thickness_A": 17.6, "surface_cell": {"a": 5.94, "b": 5.94, "gamma": 90.0}}}, "values": {"mean_surface_energy_J_per_m2": 1.74, "ionisation_energy_eV": [4.75, 4.47], "electron_affinity_eV": [3.95, 3.67], "ionisation_energy_hse06_eV": [4.9, 4.48], "electron_affinity_hse06_eV": [3.99, 3.58], "work_function_eV": [4.26, 3.98], "mean_tensile_surface_stress_averaged_over_directions_N_per_m": 1.1, "outer_atoms_move_out_from_slab_middle_A": [{"Hf": -0.05, "Sb": 0.03}, {"Ni": -0.11}]}, "ground_state": {"method": "r²SCAN", "program": "dft", "energy_above_hull_meV_per_atom": 6, "magnetic_order": "none"}, "notes_on_the_results": {"notes": ["The slab has no gap, because its faces have states of their own or charge passes between them. Moments or a larger reconstruction could open a gap and lower the energy.", "HSE06 was run on a mesh that is coarse for a slab with no gap, so its band edges are less sure.", "Another cut of this face gives 1.72 J/m², as the mean of its two sides.", "The remaining notes are on the crystal's structure and ground state.", "Without spin–orbit coupling, a narrow gap in r²SCAN of a compound of Sb, Te, Hg or Tl can be too wide as well as too narrow."]}, "run_times": {"this_property": ["The learned potential PET-OMat, first guess at the structure, which DFT may not use (11 atoms): 9 s on 4 vCPUs (Intel Xeon).", "The learned potential PET-OMat, screening and relaxations of candidate slabs, 3 runs (at most 128 atoms): from 51 s (1 face) to 4.1 min (12 faces) on 16 vCPUs, summing to 5.8 min.", "r²SCAN single point, 28 runs: from 20 s (33 atoms, 25 k-points, cell with vacuum) to 4.9 min (66 atoms, 50 k-points, cell with vacuum) on 16 vCPUs, summing to 41 min.", "r²SCAN single point, 7 runs: from 31 s (11 atoms, 128 k-points) to 71 s (11 atoms, 140 k-points) on 4 vCPUs (Intel Xeon), summing to 6.0 min.", "r²SCAN relaxation in a fixed cell, 17 runs (cell with vacuum): from 14 s (22 atoms, 16 k-points, 5 steps) to 3.5 min (55 atoms, 25 k-points, 4 steps) on 16 vCPUs, summing to 25 min.", "HSE06 single point with band energies (11 atoms, 75 k-points, bands at 6 k-points): 30 s on 16 vCPUs (AMD EPYC).", "r²SCAN single point with band energies, 2 runs (11 atoms, bands at 1 k-point): 18 s (75 k-points) and 23 s (5×5×5 k-mesh) on 4 vCPUs (Intel Xeon).", "r²SCAN single point with band energies, 2 runs (66 atoms, cell with vacuum): 2.6 min (12 k-points, bands at 17 k-points) and 6.8 min (50 k-points, bands at 18 k-points) on 16 vCPUs.", "HSE06 single point, 6 runs (cell with vacuum): from 71 s (22 atoms, 16 k-points) to 11 min (44 atoms, 6 k-points) on 16 vCPUs, summing to 26 min.", "Together these used 29 vCPU-hours.", "These runs were for 6 cuts of its faces together."]}}